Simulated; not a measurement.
{"formula": "Fe2OF2", "space_group": "C2/c", "property": "Bader charges", "method": {"name": "r²SCAN+U (U = 2.5 eV on Fe), with Bader's analysis of the density", "program": "our DFT code", "known_error": "In our tests on over 100 crystals, our DFT code's and VASP's mean charges of an element differed by 0.01 e in the median, and by about 0.3 e at most, in perchlorates, where our DFT code's match a calculation with all the electrons."}, "notes": ["A Bader charge is not an oxidation state: in a salt it's usually smaller, and in an alloy it also counts how the atoms share the space.", "Our own script averages the atoms' charges, and gives any maximum of the density on a bond between two like atoms of a non-metal or metalloid to those atoms.", "The remaining notes are on the crystal's structure and ground state.", "In our tests on five chlorides and bromides, the gap in r²SCAN with a U was up to 1.5 eV too narrow. We have tested no fluoride, whose gap may be several eV too narrow.", "r²SCAN+U can choose the wrong magnetic order, or give one to a crystal that really has none."], "caution": "The crystal's structure or ground state is in some doubt; see the notes after the results.", "structure": {"cell": {"a": 9.315, "b": 5.336, "c": 14.155, "beta": 91.74}, "sites": [["Fe", "8f", 0.0094, 0.0387, 0.3525], ["Fe", "8f", 0.1372, 0.4549, 0.6881], ["Fe", "8f", 0.1521, 0.4996, 0.4793], ["O", "4e", 0, 0.7841, 0.25], ["O", "8f", 0.0145, 0.3676, 0.0902], ["F", "8f", 0.1758, 0.1987, 0.2557], ["F", "8f", 0.1598, 0.1621, 0.5767], ["F", "8f", 0.1914, 0.1335, 0.9208]], "relaxed_in": "r²SCAN+U (U = 2.5 eV on Fe)", "starting_structure": "a calculated one from the Materials Project"}, "values": {"mean_charges_e": {"Fe": 1.51, "O": -1.36, "F": -0.83}, "mean_basin_volumes_Å3": {"Fe": 10.1, "O": 13.3, "F": 12.5}}, "ground_state": {"method": "r²SCAN+U", "program": "our DFT code", "energy_above_hull_meV_per_atom": 43, "magnetic_order": "antiferromagnetic"}, "notes_on_the_results": {"notes": ["The remaining notes are on the crystal's structure and ground state.", "The lowest calculated mixture of competing phases rests on the fitted energy of Fe, with which that metal's compounds are usually off by 0.1 eV for each of its atoms, and seldom by over 0.3. Alloys and other metal-rich compounds of Fe are left out in r²SCAN+U, and one of them might lower the mixture."]}, "run_times": {"this_property": ["Our DFT code, r²SCAN+U single point with Bader charges (30 atoms, 120 k-points, spin-polarised): 2.5 min on 16 vCPUs (AMD EPYC)."]}}